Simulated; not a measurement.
{"formula": "Li3BO3", "space_group": "P2_1/c", "property": "large polarons", "method": {"name": "r²SCAN, by Fröhlich's model and Feynman's solution of it, from the band masses, the Born charges and the vibrations at Γ", "program": "dft", "known_error": "In our tests on six simple semiconductors and halides, the electrons' coupling lay within 20% of the value that follows from measurements in five (listed by Devreese, arXiv:cond-mat/0004497) and was half of it in CuCl (whose measured phonon we took from memory), and holes, edges of d or f bands and compounds of Pb, Bi or Po weren't tested."}, "notes": ["Masses are in electron masses, at the polar phonons' energy from each band edge, and α is the Fröhlich coupling. The model leaves out short-range forces, which can trap a carrier whatever its α.", "The remaining notes are on the crystal's structure and ground state.", "The gap in r²SCAN is typically 20 to 30% too narrow, by our tests."], "caution": "Some of these results are doubtful; see the notes after them.", "values": {"electron_frohlich_coupling": 2.66, "electron_polaron_binding_meV": 239, "electron_polaron_mass_m_e": 1.2, "hole_frohlich_coupling": 7.4, "hole_polaron_binding_meV": null, "hole_polaron_mass_m_e": null, "mean_longitudinal_polar_phonon_meV": 86}, "structure": {"cell": {"a": 3.24, "b": 9.143, "c": 8.272, "beta": 101}, "sites": [["Li", "4e", 0.0087, 0.2324, 0.4826], ["Li", "4e", 0.2239, 0.0231, 0.8879], ["Li", "4e", 0.4076, 0.5729, 0.8671], ["B", "4e", 0.302, 0.1861, 0.2458], ["O", "4e", 0.1363, 0.1736, 0.7215], ["O", "4e", 0.2725, 0.0935, 0.1118], ["O", "4e", 0.4728, 0.1375, 0.4015]], "relaxed_in": "r²SCAN", "starting_structure": "a measured one from the Crystallography Open Database"}, "ground_state": {"method": "r²SCAN", "program": "dft", "energy_above_hull_meV_per_atom": 0, "magnetic_order": "none"}, "notes_on_the_results": {"notes": ["ε∞ is 2.54 and ε₀ is 6.65, and 1/ε∞ − 1/ε₀, as a mean over directions, is 0.242. The longitudinal polar modes that screen most lie between 51 and 170 meV. One mean stands for them only roughly.", "Electrons, at Γ: the conductivity mass is 0.71, and α uses ⟨√m⟩² = 0.73. Summed over the polar modes, α is 2.66, and with a mean phonon of 87 meV the length √(ħ/2mω) is 7.8 Å. The polaron is bound by 239 meV, and its mass is 1.2.", "Holes, at Γ: the conductivity mass is 4.9, and α uses ⟨√m⟩² = 5.7. Summed over the polar modes, α is 7.40, and with a mean phonon of 86 meV the length √(ħ/2mω) is 2.8 Å. The polaron is bound by 753 meV, and its mass is 330. With the band's anisotropy, the coupling is taken to add to the polaron's mass as α = 9.09 would in a round band. By direction and band, the masses run from about 3.2 to 20 or more, so one mass stands for them only roughly. The polaron's binding and mass count as no value, since so strongly coupled a carrier may well trap itself and hop, which a large polaron's model doesn't describe."]}, "run_times": {"this_property": ["r²SCAN DFPT Γ-point phonons, permittivity and Born charges with their ground state (28 atoms, 48 k-points, further k-points of its own for the field's response): 37 s on 16 vCPUs (AMD EPYC).", "r²SCAN single point with band energies (28 atoms, 48 k-points, bands at 105 k-points): 11 s on 16 vCPUs (AMD EPYC).", "Together these used 13 vCPU-minutes."]}}